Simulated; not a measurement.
{"step": "Al(CH3)2ClF* → Al(CH3)ClF* + CH3*", "face": "Al₃Ta(110)", "about": "Part of a network of reactions for the thermal atomic layer deposition of Al3Ta on itself. The slab was cut from the crystal at rev-vdW-DF2's lattice (a = 3.846, c = 8.550 Å), and is 8.1 Å thick, with its lowest 57% of atoms held and Al outermost. In rev-vdW-DF2 it had the lowest surface energy of 23 endings of 9 low-index faces that aren't polar, each in its smallest cell, at chemical potentials midway between those of the film's equilibria with its two neighbouring solids. In rev-vdW-DF2's tests of this slab with Cl, CO and an adatom, a finer k-mesh than the energies' moved an energy of adsorption by up to 0.01 eV (0.7%), a wider cell (where the site was the same) by 0.01 eV (0.6%), and more held layers by 0.04 eV (2.3%), where the percentages are of those energies' mean size.", "method": "Plane-wave PAW DFT in our DFT code. rev-vdW-DF2 made the structures and vibrations, from starts that learned potentials proposed, and r²SCAN+rVV10, optB88-vdW and RPBE are single points on those structures. optB88-vdW is close kin to rev-vdW-DF2, so their agreement shows little, and RPBE has no dispersion, so it binds large fragments too weakly. A star marks what is adsorbed. Each fragment is alone in its cell on a clean face, where a film that grows is crowded and rough. Energies are electronic, with no zero-point energy unless they say so. The slab is Al66Ta18, with its lowest 48 atoms held, in a cell of 1.40 nm² by 27.5 Å, with a dipole correction. Its k-mesh is 2×2 shifted for structures and 3×3 for energies, which are extrapolated from a Gaussian smearing of 0.2 eV. Each energy had a search for lower electronic states. rev-vdW-DF2's also tested for a magnet, and the other methods have spin only where it found one. Wavenumbers are with the slab held still, so by the reduced mass the stretch of a bond to one of its atoms is too low, by up to about half where that atom is much the lighter. Reactants and products are each at their lowest found, and apart, from runs that aren't among those timed here. Atoms count as bonded within 1.22 times the sum of their covalent radii plus 0.1 Å, and hollows of different stacking aren't told apart.", "search": "The learned potential PET-MAD began 18 scans and 40 guesses with the bonds half made, and refined the lowest, which it also tried at 24 other places. Another learned potential climbed from 32 copies of the lowest tops. DFT tried 3 of the lowest paths, and a lower one may exist. Moves between sites and conformers are taken to be faster than the step. One calculator jumped between all these structures, which is the likely cause of any warning on its trajectory's energy.", "known_errors": ["Against 15 barriers of small molecules on Ru, Rh, Ir and NiAl, derived from measurements (three are those of functionals that match molecular beams, one of them RPBE), the mean absolute error was 0.41 eV (46% of the mean size) in rev-vdW-DF2, 0.50 (55%) in r²SCAN+rVV10, 0.35 (39%) in optB88-vdW and 0.16 (18%) in RPBE. On average rev-vdW-DF2 put the 7 from the gas 0.56 eV (77%) too low, the 5 splittings on the surface 0.29 eV (31%) too low and the 3 recombinations 0.28 eV (22%) too high. In rev-vdW-DF2, 29 differences between them of over 0.2 eV (0.87 on average) were 58% off, and 86% had the right sign. So rev-vdW-DF2 missed our pass mark (0.2 eV and 25%, with differences under 50% off and 85% right in sign). RPBE met it. Trends between faces are barely tested. No measured case had a halogen, a precursor or a large ligand, or was on Mo or a silicide.", "In all 26 whole reactions that were checked against tabulated enthalpies (of metal halides, carbonyls and RuO₄), all four methods put the way from the gaseous precursor to the film too far uphill, by a mean 1.6 to 1.9 eV a molecule (47% to 57% of the mean size). Their spread doesn't show this error, and how it's shared among the steps is unknown.", "A random 162 steps were searched again on PET-MAD alone, about three times as hard and from another seed. In rev-vdW-DF2 its top was over 0.1 eV lower (about 14% of a typical barrier) in 24, and that much higher in 11. Only 10 of the lower ones were converged saddles that lead to the products, and those were at most 0.5 eV lower.", "As a test of the program alone, VASP made r²SCAN+rVV10 single points on the same structures for 1099 steps of smaller fragments without spin. Its barriers differed from our DFT code's by a mean 0.004 eV (0.6% of their mean size), and by at most 0.03."], "outcome": "The top is a saddle that was converged on DFT's forces, with a negative curvature along its mode. DFT relaxations from its two sides gave the structures before and after it. Those could stop at 0.05 eV/Å, so either may be a shelf and no true minimum.", "top_above_the_reactants_eV": {"rev-vdW-DF2": 0.88, "r²SCAN+rVV10": 0.89, "optB88-vdW": 0.95, "RPBE": 1.14, "range": "0.26 eV, 27% of their mean size (0.07 eV without RPBE)"}, "reaction_energy_eV": {"rev-vdW-DF2": -0.22, "r²SCAN+rVV10": -0.25, "optB88-vdW": -0.12, "RPBE": -0.06, "range": "0.19 eV, 117% of their mean size (0.13 eV without RPBE)", "signs": "agree"}, "rates": {"about": "By transition-state theory, at kT/h over the highest in free energy of the top and the two sides, with no tunnelling, diffusion or count of equivalent paths. Where two fragments meet, a constant is per site, and is to be multiplied by both coverages. The adsorbate's atoms vibrate harmonically on a rigid slab, with imaginary modes and those under 50 cm⁻¹ raised to that, which understates the entropy of what is loosely bound.", "°C": [200, 300, 400], "forward": {"rev-vdW-DF2_zero_point_change_to_the_top_eV": 0.0, "rev-vdW-DF2_prefactor_over_the_top_at_300_°C_per_s": "3.7e+11", "log10_rate_constant_per_s": {"rev-vdW-DF2": [2.2, 3.8, 5.0], "r²SCAN+rVV10": [2.2, 3.8, 4.9], "optB88-vdW": [1.5, 3.2, 4.5], "RPBE": [-0.5, 1.6, 3.0], "range": [2.7, 2.2, 2.0], "range_without_RPBE": [0.7, 0.6, 0.5]}}, "backward": {"rev-vdW-DF2_zero_point_change_to_the_top_eV": 0.03, "rev-vdW-DF2_prefactor_over_the_top_at_300_°C_per_s": "3.5e+11", "log10_rate_constant_per_s": {"rev-vdW-DF2": [-0.5, 1.6, 3.1], "r²SCAN+rVV10": [-0.8, 1.3, 2.8], "optB88-vdW": [-0.1, 1.9, 3.3], "RPBE": [-1.4, 0.8, 2.4], "range": [1.3, 1.1, 0.9], "range_without_RPBE": [0.7, 0.6, 0.5]}}}, "in_rev-vdW-DF2": {"apart": {"Al(CH3)2ClF*": "Cl to 1 Al; F to 1 Al", "Al(CH3)ClF*": "Al to 4 Al and 1 Ta; Cl to 1 Al; F to 1 Al", "CH3*": "C to 1 Al"}, "along_the_path": {"before": {"eV_against_the_top_on_the_structures_mesh": -0.56, "parting_Al1–C2_Å": 1.97, "bonded": "Cl to 1 Al; F to 1 Al"}, "top": {"eV_against_the_top_on_the_structures_mesh": 0.0, "parting_Al1–C2_Å": 2.26, "bonded": "Al to 1 Al; C to 1 Al; F to 1 Al"}, "after": {"eV_against_the_top_on_the_structures_mesh": -1.02, "parting_Al1–C2_Å": 3.37, "bonded": "Al to 4 Al and 1 Ta; C to 1 Al; Cl to 1 Al; F to 1 Al"}}, "at_the_top": {"bonds_to_the_slab_Å": {"Al1–Al(s)": [2.86], "C2–Al(s)": [2.16], "F11–Al(s)": [1.84]}, "own_bonds_Å": {"Al1–C2": 2.26, "Al1–C6": 1.96, "Al1–Cl10": 2.19, "Al1–F11": 1.88}, "bader_charge_e": -1.09, "bader_charges_e": {"Al1": 2.27, "C2": -0.92, "C6": -0.69, "Cl10": -0.82, "F11": -0.98}, "work_function_eV": {"clean": 4.01, "with_it": 4.36}, "largest_move_of_a_slab_atom_Å": 0.21, "wavenumbers_cm-1": "44i 44 55 80 86 116 126 175 192 217 237 278 329 373 382 431 576 633 650 672 712 1185 1194 1374 1395 1405 1411 2893 2929 2950 2999 3010 3022", "structure_Å": "Al1 0.00 0.00 2.38; C2 -0.28 2.24 2.32; H3 -1.33 2.29 2.65; H4 -0.01 3.25 1.95; H5 0.37 2.13 3.20; C6 -1.40 -0.24 3.73; H7 -1.34 0.51 4.54; H8 -2.40 -0.15 3.28; H9 -1.33 -1.24 4.18; Cl10 2.15 0.11 2.78; F11 0.09 -1.80 1.85; Al(s) -0.04 1.85 0.20; Al(s) -0.01 -2.39 0.11"}}, "run_times": ["a search for a fragment's poses with the learned potential PET-MAD (95 atoms): 758 s on 16 vCPUs (Intel Xeon).", "a search for a step's saddles with the learned potential PET-MAD (95 atoms): 1,724 s on 16 vCPUs (Intel Xeon).", "rev-vdW-DF2 search for a saddle and its ends in our DFT code, with the learned potential PET-MAD choosing the steps, 2 runs (95 atoms): 909 to 1,143 s each on 16 vCPUs (AMD EPYC, Intel Xeon).", "rev-vdW-DF2 relaxation of a slab in our DFT code (84 atoms): 35 s on 16 vCPUs (AMD EPYC).", "rev-vdW-DF2 single point on a slab in our DFT code, with a search for lower electronic states, 3 runs (84 to 95 atoms): 17 to 447 s each on 16 vCPUs (AMD EPYC).", "r²SCAN+rVV10 single point on a slab in our DFT code, with a search for lower electronic states, 2 runs (84 to 95 atoms): 101 to 439 s each on 16 vCPUs (AMD EPYC, Intel Xeon).", "optB88-vdW single point on a slab in our DFT code, with a search for lower electronic states, 2 runs (84 to 95 atoms): 38 to 159 s each on 16 vCPUs (AMD EPYC, Intel Xeon).", "RPBE single point on a slab in our DFT code, with a search for lower electronic states, 2 runs (84 to 95 atoms): 42 to 43 s each on 16 vCPUs (AMD EPYC).", "searches for saddles and their ends with a learned potential, and not DFT (95 atoms): 12 s on one shared H100.", "rev-vdW-DF2 force constants of an adsorbate by finite differences in our DFT code, 2 runs (95 atoms): 526 to 613 s each on 16 vCPUs (AMD EPYC)."]}